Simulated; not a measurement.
{"formula": "Sr2Pt3ZnGe4", "space_group": "P-4m2", "property": "surface energy and work function", "of": {"face": "(0 0 1)", "terminations": ["half a plane of Sr, with Pt at 1.32 Å beneath it as cut", "half a plane of Sr, with Ge at 1.20 Å beneath it as cut"]}, "method": {"name": "r²SCAN on a slab", "program": "dft", "known_error": "In our r²SCAN tests, work functions were 0.2 eV too low on average and up to 0.7 (37 faces of 16 crystals), and five elements' mean surface energies within 21% of measurement; compounds' are untested."}, "notes": ["The surface stress is rough: in our test on one face of a metal, it went from 0.8 to 1.9 N/m with the mesh and the thickness.", "The cut leaves half of one plane on each side, and a face that ends in a whole plane can have very different values.", "The cut breaks 20.8 Sr–Ge (3.33 to 3.37 Å), 15.6 Sr–Pt (3.37 to 3.38 Å), 5.2 Pt–Ge (2.52 Å) and 5.2 Sr–Zn (3.38 Å) bonds per nm², for the two new faces together.", "The slab's two sides differ, so its energy and stress are their means, and any pair of numbers is in the order of the terminations.", "The slab is bare and stoichiometric. A learned potential (PET-OMat) chose its cut and starting positions, from which r²SCAN relaxed it, with its middle held. A reconstruction may have been missed, and no other thickness was tried.", "The values leave out spin–orbit coupling."], "structure": {"cell": {"a": 4.39, "c": 10.24}, "sites": [["Sr", "2g", 0, 0.5, 0.2504], ["Pt", "1a", 0, 0, 0], ["Pt", "2g", 0, 0.5, 0.6205], ["Zn", "1b", 0.5, 0.5, 0], ["Ge", "1c", 0.5, 0.5, 0.5], ["Ge", "1d", 0, 0, 0.5], ["Ge", "2g", 0, 0.5, 0.8669]], "relaxed_in": "r²SCAN", "starting_structure": "a calculated one from the Alexandria database", "slab": {"atoms": 40, "thickness_A": 20.5, "surface_cell": {"a": 6.21, "b": 6.21, "gamma": 90.0}}}, "values": {"mean_surface_energy_J_per_m2": 1.12, "work_function_eV": [2.11, 2.12], "mean_tensile_surface_stress_averaged_over_directions_N_per_m": -0.5, "outer_atoms_move_out_from_slab_middle_A": [{"Sr": -0.24}, {"Sr": -0.38}]}, "ground_state": {"method": "r²SCAN", "program": "dft", "energy_above_hull_meV_per_atom": 11, "magnetic_order": "none"}, "notes_on_the_results": {"notes": ["Another cut of this face gives 1.18 J/m², as the mean of its two sides."]}, "run_times": {"this_property": ["The learned potential PET-OMat, first guess at the structure, which DFT may not use (10 atoms): 12 s on 4 vCPUs (AMD EPYC).", "The learned potential PET-OMat, screening and relaxations of candidate slabs, 3 runs (at most 112 atoms): from 32 s (1 face) to 4.9 min (13 faces) on 16 vCPUs, summing to 6.2 min.", "r²SCAN relaxation in a fixed cell, 4 runs (cell with vacuum): from 28 s (20 atoms, 81 k-points, 4 steps) to 2.2 min (40 atoms, 24 k-points, 5 steps) on 16 vCPUs, summing to 5.9 min.", "r²SCAN single point, 8 runs: from 12 s (10 atoms, 1,183 k-points) to 4.5 min (30 atoms, 78 k-points, cell with vacuum) on 16 vCPUs, summing to 11 min.", "Together these used 6.1 vCPU-hours.", "These runs were for 4 cuts of its faces together."]}}